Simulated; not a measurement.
{"formula": "Ba4Ca5", "space_group": "I4/mmm", "property": "relaxed structure and formation energy", "method": {"name": "r²SCAN", "program": "dft", "known_error": "On alloys and other crystals with few anions or none in our tests, it missed measured formation enthalpies by 0.05 eV per atom and volumes by 1.5% on average. Its competing phases and elements may have used any of our builds. Put on one zero, their energies agreed within 0.13 meV per atom in nine of ten, but about one magnetic run in fifty ended in another state."}, "notes": ["A learned potential took the relaxation's first steps, and DFT finished it. No distortion of lower symmetry was looked for, except any that an order of spins or orbitals brings, so the crystal may be unstable against one.", "The hull is built from a list of measured and predicted phases of these elements, in the same method. Most of those were relaxed by a learned potential and then loosely by DFT, which in a few left the potential's cell as it was.", "The states at the Fermi level are averaged over about 0.1 eV.", "A label such as Ca1 counts that element's sites, in the structure's order.", "The formation energy is relative to bcc Ba and fcc Ca."], "caution": "Some of these results are doubtful; see the notes after them.", "structure": {"cell": {"a": 13.165, "c": 5.523}, "sites": [["Ba", "8h", 0.3353, 0.3353, 0], ["Ca", "2a", 0, 0, 0], ["Ca", "8i", 0.3461, 0, 0]], "relaxed_in": "r²SCAN", "before_relaxation": {"source": "a calculated one from the Alexandria database", "space_group": "I4/mmm", "cell": {"a": 12.643, "c": 5.766}, "sites": [["Ba", "8h", 0.334, 0.334, 0], ["Ca", "2a", 0, 0, 0], ["Ca", "8i", 0.3439, 0, 0]]}}, "values": {"formation_energy_eV_per_atom": 0.034, "energy_above_hull_meV_per_atom": 34, "cohesive_energy_eV_per_atom": 2.03, "band_gap_eV": 0.0, "states_at_fermi_level_per_eV_per_atom": 1.21, "unenhanced_sommerfeld_coefficient_mJ_per_K2_per_mol_of_atoms": 2.85, "density_g_per_cm3": 2.6, "volume_Å3_per_atom": 53.18, "magnetic_order": "antiferromagnetic", "kind_of_order_is_decided_in_this_method": true, "net_moment_μB_per_formula_unit": 0.0, "dimensions_of_bonding": 3, "is_polar": false, "nearest_neighbours_Å": {"Ca–Ca": 3.98, "Ba–Ca": 4.13}, "neighbours": {"Ba": "8 Ca (2 at 4.13, 4 at 4.25 and 2 at 4.42 Å) and 4 Ba (2 at 4.21 and 2 at 4.34 Å) [cuboctahedron]", "Ca1": "8 Ba at 4.13 Å", "Ca2": "5 Ca (4 at 3.98 and 1 at 4.05 Å) and 6 Ba (4 at 4.25 and 2 at 4.42 Å)"}, "lowest_mixture_of_other_formulas": [{"formula": "Ca", "share_of_atoms": 0.556}, {"formula": "Ba", "share_of_atoms": 0.444}], "energy_above_that_mixture_meV_per_atom": 34}, "notes_on_the_results": {"notes": ["Another structure of this formula, one from Alexandria in space group I4/mmm too, lies 4 meV per atom above the crystal, which counts as a tie, and has nearly the same volume.", "DFT often gives a metal weak moments that the real one lacks, so this one's may not be real.", "In its magnetic order, a distortion strains the crystal by up to 0.2%, which is averaged out in the structure that is given."]}, "run_times": {"relaxation_and_ground_state": ["The learned potential PET-MAD, first guess at the structure, which DFT may not use (9 atoms): 13 s on 4 vCPUs (Intel Xeon).", "r²SCAN single point, 7 runs (9 atoms): from 11 s (81 k-points, light settings) to 54 s (81 k-points, spin-polarised, light settings) on 4 vCPUs, summing to 4.4 min.", "r²SCAN single point, 4 runs (18 atoms, spin-polarised, light settings): from 21 s (40 k-points) to 39 s (48 k-points) on 16 vCPUs (AMD EPYC), summing to 1.9 min.", "r²SCAN relaxation, 6 runs: from 8 s (9 atoms, 180 k-points, 2 steps) to 2.2 min (18 atoms, 45 k-points, spin-polarised, 9 steps) on 16 vCPUs (AMD EPYC), summing to 6.4 min.", "r²SCAN single point with band energies (18 atoms, 100 k-points, bands at 106 k-points, spin-polarised): 2.0 min on 16 vCPUs (AMD EPYC).", "Together these used 3.0 vCPU-hours."]}}